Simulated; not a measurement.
{"formula": "KAlF4", "space_group": "P4/mmm", "property": "orbital make-up of the electronic states", "method": {"name": "r²SCAN, with Löwdin's projections of the states", "program": "our DFT code", "known_error": "In our tests on 61 crystals, our DFT code and VASP agreed within 0.05 eV on a centre and 1 point on a share nine times in ten, but another choice of orbitals often changes a share by 10 to 60% of itself, and typically moves a centre by 0.1 eV, or by 0.3 for an early metal's d and 0.7 for a metal's p."}, "notes": ["Our DFT code projects the states on free atoms' orbitals, made orthogonal by Löwdin's method, and our own script averages over energy, so counts and shares are approximate.", "A shell's centre is the mean energy of the middle 80% of its filled states, over all its element's atoms, and its marks are the means around their 10% and 90% points. Its count includes its share of the bonds, so a formally empty shell has one too.", "What a shell has below the lowest energy that is counted, as in the 2s bands of N, O and F, is left out, so its count can be short.", "Energies are from the valence-band top, and states are counted down to −12 eV, or −17 for K 3p. A shell may have gaps between its marks, so its centre is a mean and needn't be a level. Weight in a distant band can pull a mark far out, and the centre too.", "The shares of the highest filled and the lowest empty state are means over any states that are degenerate with them. Those within 0.3 eV can differ, since a flatter band nearby can outweigh that state.", "The remaining notes are on the crystal's structure and ground state.", "A real form can lie above another if it is made at high pressure or temperature. DFT can also misrank two forms, as r²SCAN puts rutile above anatase, and hcp Co above bcc.", "The gap of a halide in r²SCAN is typically 25 to 35% too narrow, by our tests."], "caution": "Some of these results are doubtful; see the notes after them.", "structure": {"cell": {"a": 3.619, "c": 6.165}, "sites": [["K", "1a", 0, 0, 0], ["Al", "1d", 0.5, 0.5, 0.5], ["F", "2e", 0, 0.5, 0.5], ["F", "2h", 0.5, 0.5, 0.213]], "relaxed_in": "r²SCAN", "starting_structure": "a calculated one from the Materials Project"}, "values": {"filled_shells": {"K 3p": {"electrons_per_atom": 6.0, "centre_eV": -9.7, "lower_mark_eV": -9.8, "upper_mark_eV": -9.5}, "Al 3p": {"electrons_per_atom": 0.5, "centre_eV": -3.52, "lower_mark_eV": -5.2, "upper_mark_eV": -1.2}, "F 2p": {"electrons_per_atom": 5.7, "centre_eV": -1.7, "lower_mark_eV": -4.3, "upper_mark_eV": -0.3}}, "shares_within_0.3_eV_of_the_valence_band_top_percent": {"F 2p": 99, "the rest": 1}, "shares_within_0.3_eV_of_the_conduction_band_bottom_percent": {"Al 3p": 1, "F 2p": 1, "the rest": 98}, "shares_of_the_highest_filled_state_percent": {"F 2p": 99, "the rest": 1}, "shares_of_the_lowest_empty_state_percent": {"the rest": 100}}, "ground_state": {"method": "r²SCAN", "program": "our DFT code", "energy_above_hull_meV_per_atom": 15, "magnetic_order": "none"}, "notes_on_the_results": {"notes": ["The highest energy at which K 3p holds most of the states is −9.47 eV, and the next band begins 3.00 eV above that.", "The rest of the states lies in shells that aren't named, such as most elements' outer s, or in no orbital, as between the atoms. At the conduction-band bottom it is so large that the named shells are a poor description. Most metals' empty p shells aren't projected on, so their neighbours' counts and shares take in part of that weight.", "The remaining notes are on the crystal's structure and ground state.", "The crystal lies 15 meV per atom above another structure of this formula, a measured one (COD 1000208) in space group P2_1/m."]}, "run_times": {"this_property": ["Our DFT code, r²SCAN single point with density of states (6 atoms, 196 k-points, 2,025-point k-mesh for the density of states): 10 s on 4 vCPUs (AMD EPYC)."]}}